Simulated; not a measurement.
{"formula": "CrCuAu6", "space_group": "P4/mmm", "property": "plasma frequency and Fermi velocity", "method": {"name": "r²SCAN", "program": "The DFT code and BoltzTraP2 26.3.1", "known_error": "In our tests on 28 metals, its plasma frequencies missed the measured ones by 13% in the median and were mostly too high, most of all in the magnets Fe and FeSn, at 1.7 and 2.6 times the measured."}, "notes": ["BoltzTraP2 interpolated the bands from 160 irreducible k-points. The sums over the Fermi surface are at 300 K, without spin–orbit coupling. The plasma frequency is Drude's, unscreened. All electrons are taken to have one mean free path λ, which isn't calculated. Correlations that make electrons heavier are left out.", "These are the figures of the magnetic order that is given, and can change much with that order.", "The remaining notes are on the crystal's structure and ground state.", "r²SCAN puts the magnetic metals Cr, Fe and Co too low in energy beside many of their compounds, so one that has been made can seem unstable, most of all where that element is among its competing phases.", "r²SCAN can give a metal moments that are too large, or that the real one lacks, and can choose the wrong order."], "structure": {"cell": {"a": 4.078, "c": 7.98}, "sites": [["Cr", "1a", 0, 0, 0], ["Cu", "1b", 0, 0, 0.5], ["Au", "1c", 0.5, 0.5, 0], ["Au", "1d", 0.5, 0.5, 0.5], ["Au", "4i", 0, 0.5, 0.2545]], "relaxed_in": "r²SCAN", "starting_structure": "a calculated one from the Alexandria database"}, "values": {"plasma_frequency_eV": 5.62, "rms_fermi_velocity_1e5_m_per_s": 8.52, "resistivity_times_mean_free_path_1e-16_ohm_m2": 14.3, "lowest_plasma_frequency_eV": 5.32, "highest_plasma_frequency_eV": 5.76, "resistivity_times_mean_free_path_along_best_axis_1e-16_ohm_m2": 14.0, "resistivity_times_mean_free_path_along_worst_axis_1e-16_ohm_m2": 15.1, "spin_polarisation_of_current_percent": -9}, "ground_state": {"method": "r²SCAN", "program": "dft", "energy_above_hull_meV_per_atom": 29, "magnetic_order": "ferromagnetic"}, "notes_on_the_results": {"notes": ["The plasma frequency is 5.76 eV in the ab plane and 5.32 along c, with a root mean square of 5.62.", "The resistivity times λ is 14.0 × 10⁻¹⁶ Ω m² in the ab plane and 15.1 along c, with a harmonic mean of 14.3.", "The mean plasma frequency is 3.80 eV for the majority spin and 4.14 eV for the minority spin, which add in squares. In these sums the two spins have 0.11 and 0.17 states per eV and atom, with root-mean-square velocities of 9.13 and 8.10 × 10⁵ m/s. With one relaxation time, the current's spin polarisation is 9%, in favour of the minority spin."]}, "run_times": {"this_property": ["r²SCAN single point with band energies, 3 runs (8 atoms, 648 k-points, spin-polarised): from 17 s (bands at 65 k-points) to 35 s (bands at 320 k-points) on 16 vCPUs (AMD EPYC), summing to 72 s.", "BoltzTraP2, band interpolation and Boltzmann transport, 2 runs (8 atoms, 12 bands): 25 s (65 irreducible k-points) and 32 s (160 irreducible k-points) on 4 vCPUs (AMD EPYC).", "Together these used 23 vCPU-minutes."]}}